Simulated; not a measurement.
{"series": "Fluorite oxides with 1 Sc on cation sites and 1 F on anion sites, in a cell of 32 formula units, stress-free", "what_changes": "the host", "about": "These values are gathered from the members' own records, and the series may have further members that aren't given here. A pair of members is compared in the methods that have both. The methods disagree on it if two put it in opposite orders, each by more than any stated margin, and it's otherwise too close to tell if one is within that margin. Signs are counted likewise. A percentage is null where the mean size is within the margin. Agreement between methods doesn't show that they're right.", "quantities": [{"quantity": "the monoclinic (P2₁/c) phase's energy over the polar phase's, in meV per formula unit", "methods_and_checks": ["DFT, from structures that the learned potential PET-MAD proposed. Each semilocal functional has its own relaxations, and any other method is a single point on those of r²SCAN+rVV10. The nearest checks against measurements follow, for r²SCAN+rVV10. The tetragonal phase's energy over the monoclinic's at 0 K, against the heats of that change in hot HfO2 and ZrO2: 28% too high on 2 values (mark 30%); the change is 98% off. This missed our marks. Whether the dopants with which one lab found a high remanent polarisation (Y, La, Sr, Ba, Nd, Sm and Er) favour polar over monoclinic HfO2, at 6.25%, more than those with a low one (Al, Ga, In, Mg, Co and Ni): 42 of 42 pairs go the right way. This met our marks. The order within either group wasn't tested. Which way HfO2's phases move with more Y, Sr, Ba, Mg or Ce, against experiment: 5 of 6 go the right way. This met our marks. The wrong one is Mg's."], "members": [{"member": "Hf0.5Zr0.5O2", "r²SCAN+rVV10": -37.7, "r²SCAN": -54.5, "PBEsol": -55.2, "LDA": -42.9, "HSE06": -64.8}, {"member": "HfO2", "r²SCAN+rVV10": -43.3, "r²SCAN": -60.6, "PBEsol": -59.7, "LDA": -48.6, "HSE06": -68.6}, {"member": "ZrO2", "r²SCAN+rVV10": -32.9, "r²SCAN": -49.1, "PBEsol": -51.4, "LDA": -38.3, "HSE06": -61.9}], "agreement": {"margin": 2.0, "all methods": {"on_each_member's_sign": {"agree": 3, "disagree": 0}, "on_each_pair's_order": {"agree": 3, "disagree": 0}}, "r²SCAN against r²SCAN+rVV10": {"on_each_member's_sign": {"agree": 3, "disagree": 0}, "on_each_pair's_order": {"agree": 3, "disagree": 0}, "mean_difference": -16.8, "mean_absolute_difference_as_percent_of_the_mean_size": 44.2, "mean_absolute_difference_in_changes_between_members_as_percent_of_their_mean_size": 10.6}, "PBEsol against r²SCAN+rVV10": {"on_each_member's_sign": {"agree": 3, "disagree": 0}, "on_each_pair's_order": {"agree": 3, "disagree": 0}, "mean_difference": -17.5, "mean_absolute_difference_as_percent_of_the_mean_size": 46.0, "mean_absolute_difference_in_changes_between_members_as_percent_of_their_mean_size": 20.2}, "LDA against r²SCAN+rVV10": {"on_each_member's_sign": {"agree": 3, "disagree": 0}, "on_each_pair's_order": {"agree": 3, "disagree": 0}, "mean_difference": -5.3, "mean_absolute_difference_as_percent_of_the_mean_size": 14.0, "mean_absolute_difference_in_changes_between_members_as_percent_of_their_mean_size": 1.9}, "HSE06 against r²SCAN+rVV10": {"on_each_member's_sign": {"agree": 3, "disagree": 0}, "on_each_pair's_order": {"agree": 3, "disagree": 0}, "mean_difference": -27.1, "mean_absolute_difference_as_percent_of_the_mean_size": 71.5, "mean_absolute_difference_in_changes_between_members_as_percent_of_their_mean_size": 35.6}}}, {"quantity": "the tetragonal (P4₂/nmc) phase's energy over the polar phase's, in meV per formula unit", "methods_and_checks": ["DFT, from structures that the learned potential PET-MAD proposed. Each semilocal functional has its own relaxations, and any other method is a single point on those of r²SCAN+rVV10. The nearest checks against measurements follow, for r²SCAN+rVV10. The tetragonal phase's energy over the monoclinic's at 0 K, against the heats of that change in hot HfO2 and ZrO2: 28% too high on 2 values (mark 30%); the change is 98% off. This missed our marks. Whether the dopants with which one lab found a high remanent polarisation (Y, La, Sr, Ba, Nd, Sm and Er) favour polar over monoclinic HfO2, at 6.25%, more than those with a low one (Al, Ga, In, Mg, Co and Ni): 42 of 42 pairs go the right way. This met our marks. The order within either group wasn't tested. Which way HfO2's phases move with more Y, Sr, Ba, Mg or Ce, against experiment: 5 of 6 go the right way. This met our marks. The wrong one is Mg's."], "members": [{"member": "Hf0.5Zr0.5O2", "r²SCAN+rVV10": 56.9, "r²SCAN": 59.3, "PBEsol": 53.4, "LDA": 42.1, "HSE06": 57.3}, {"member": "HfO2", "note": "Its own record lists a doubt. Of the Hf and Zr that could have eight bonds in the tetragonal cell, fewer keep them in r²SCAN (52%) than in r²SCAN+rVV10 (100%). So that cell has distorted there, and part of the difference between the functionals is one of structure.", "r²SCAN+rVV10": 83.2, "PBEsol": 77.1, "LDA": 70.5, "HSE06": 78.9}, {"member": "ZrO2", "r²SCAN+rVV10": 32.2, "r²SCAN": 35.7, "PBEsol": 31.2, "LDA": 15.5, "HSE06": 37.1}]}, {"quantity": "the polar phase's gap, in eV", "methods_and_checks": ["DFT, from structures that the learned potential PET-MAD proposed. Each semilocal functional has its own relaxations, and any other method is a single point on those of r²SCAN+rVV10. The gap counts a defect's level. The nearest checks against measurements follow. The HSE06 gap, against a film of Hf0.5Zr0.5O2: 6% too high on 1 value (mark 10%). This met our marks."], "members": [{"member": "Hf0.5Zr0.5O2", "r²SCAN+rVV10": 4.55, "r²SCAN": 4.55, "PBEsol": 4.01, "LDA": 4.03, "HSE06": 5.69}, {"member": "HfO2", "r²SCAN+rVV10": 4.92, "r²SCAN": 4.92, "PBEsol": 4.33, "LDA": 4.32, "HSE06": 6.11}, {"member": "ZrO2", "r²SCAN+rVV10": 4.4, "r²SCAN": 4.4, "PBEsol": 3.87, "LDA": 3.9, "HSE06": 5.52}], "agreement": {"margin": 0.03, "all methods": {"on_each_member's_sign": {"agree": 3, "disagree": 0}, "on_each_pair's_order": {"agree": 3, "disagree": 0}}, "r²SCAN against r²SCAN+rVV10": {"on_each_member's_sign": {"agree": 3, "disagree": 0}, "on_each_pair's_order": {"agree": 3, "disagree": 0}, "mean_difference": 0.0, "mean_absolute_difference_as_percent_of_the_mean_size": 0.0, "mean_absolute_difference_in_changes_between_members_as_percent_of_their_mean_size": 0.0}, "PBEsol against r²SCAN+rVV10": {"on_each_member's_sign": {"agree": 3, "disagree": 0}, "on_each_pair's_order": {"agree": 3, "disagree": 0}, "mean_difference": -0.553, "mean_absolute_difference_as_percent_of_the_mean_size": 12.0, "mean_absolute_difference_in_changes_between_members_as_percent_of_their_mean_size": 11.5}, "LDA against r²SCAN+rVV10": {"on_each_member's_sign": {"agree": 3, "disagree": 0}, "on_each_pair's_order": {"agree": 3, "disagree": 0}, "mean_difference": -0.54, "mean_absolute_difference_as_percent_of_the_mean_size": 11.7, "mean_absolute_difference_in_changes_between_members_as_percent_of_their_mean_size": 19.2}, "HSE06 against r²SCAN+rVV10": {"on_each_member's_sign": {"agree": 3, "disagree": 0}, "on_each_pair's_order": {"agree": 3, "disagree": 0}, "mean_difference": 1.15, "mean_absolute_difference_as_percent_of_the_mean_size": 24.9, "mean_absolute_difference_in_changes_between_members_as_percent_of_their_mean_size": 13.5}}}, {"quantity": "the barrier to uniform reversal by the tetragonal structure, in meV per formula unit", "methods_and_checks": ["DFT, from structures that the learned potential PET-MAD proposed. Each semilocal functional has its own relaxations, and any other method is a single point on those of r²SCAN+rVV10. A barrier is its top over the starting state, so it leaves out the larger climb from any lower structure on the way. Barriers have no measured values. The nearest checks against measurements follow, for r²SCAN+rVV10. The steepest slope of a uniform reversal's energy against its polarisation, on the route where it's least, against the coercive fields along c of (111) HfO2 films with Ce, Y or Zr: 7.7 times as large on 5 values (mark 50%). This missed our marks. Films switch by nuclei and moving walls."], "members": [{"member": "Hf0.5Zr0.5O2", "r²SCAN+rVV10": 63.7, "r²SCAN": 62.8, "PBEsol": 60.3, "LDA": 57.8, "HSE06": 60.9}, {"member": "HfO2", "r²SCAN+rVV10": 86.3, "r²SCAN": 91.3, "PBEsol": 80.3, "LDA": 78.7, "HSE06": 81.1}, {"member": "ZrO2", "r²SCAN+rVV10": 44.1, "r²SCAN": 43.3, "PBEsol": 43.2, "LDA": 39.9, "HSE06": 43.4}], "agreement": {"margin": 2.0, "all methods": {"on_each_member's_sign": {"agree": 3, "disagree": 0}, "on_each_pair's_order": {"agree": 3, "disagree": 0}}, "r²SCAN against r²SCAN+rVV10": {"on_each_member's_sign": {"agree": 3, "disagree": 0}, "on_each_pair's_order": {"agree": 3, "disagree": 0}, "mean_difference": 1.1, "mean_absolute_difference_as_percent_of_the_mean_size": 3.5, "mean_absolute_difference_in_changes_between_members_as_percent_of_their_mean_size": 14.0}, "PBEsol against r²SCAN+rVV10": {"on_each_member's_sign": {"agree": 3, "disagree": 0}, "on_each_pair's_order": {"agree": 3, "disagree": 0}, "mean_difference": -3.43, "mean_absolute_difference_as_percent_of_the_mean_size": 5.3, "mean_absolute_difference_in_changes_between_members_as_percent_of_their_mean_size": 12.1}, "LDA against r²SCAN+rVV10": {"on_each_member's_sign": {"agree": 3, "disagree": 0}, "on_each_pair's_order": {"agree": 3, "disagree": 0}, "mean_difference": -5.9, "mean_absolute_difference_as_percent_of_the_mean_size": 9.1, "mean_absolute_difference_in_changes_between_members_as_percent_of_their_mean_size": 8.1}, "HSE06 against r²SCAN+rVV10": {"on_each_member's_sign": {"agree": 3, "disagree": 0}, "on_each_pair's_order": {"agree": 3, "disagree": 0}, "mean_difference": -2.9, "mean_absolute_difference_as_percent_of_the_mean_size": 4.5, "mean_absolute_difference_in_changes_between_members_as_percent_of_their_mean_size": 10.7}}}, {"quantity": "the barrier to uniform reversal across the cation planes, in meV per formula unit", "methods_and_checks": ["DFT, from structures that the learned potential PET-MAD proposed. Each semilocal functional has its own relaxations, and any other method is a single point on those of r²SCAN+rVV10. A barrier is its top over the starting state, so it leaves out the larger climb from any lower structure on the way. Barriers have no measured values. The nearest checks against measurements follow, for r²SCAN+rVV10. The steepest slope of a uniform reversal's energy against its polarisation, on the route where it's least, against the coercive fields along c of (111) HfO2 films with Ce, Y or Zr: 7.7 times as large on 5 values (mark 50%). This missed our marks. Films switch by nuclei and moving walls."], "members": [{"member": "Hf0.5Zr0.5O2", "r²SCAN+rVV10": 143.5, "r²SCAN": 156.1, "PBEsol": 147.2, "LDA": 144.2, "HSE06": 175.1}, {"member": "HfO2", "r²SCAN+rVV10": 163.1, "r²SCAN": 176.3, "PBEsol": 165.3, "LDA": 162.2, "HSE06": 193.7}, {"member": "ZrO2", "r²SCAN+rVV10": 126.3, "r²SCAN": 138.6, "PBEsol": 131.4, "LDA": 128.4, "HSE06": 159.0}], "agreement": {"margin": 2.0, "all methods": {"on_each_member's_sign": {"agree": 3, "disagree": 0}, "on_each_pair's_order": {"agree": 3, "disagree": 0}}, "r²SCAN against r²SCAN+rVV10": {"on_each_member's_sign": {"agree": 3, "disagree": 0}, "on_each_pair's_order": {"agree": 3, "disagree": 0}, "mean_difference": 12.7, "mean_absolute_difference_as_percent_of_the_mean_size": 8.8, "mean_absolute_difference_in_changes_between_members_as_percent_of_their_mean_size": 2.4}, "PBEsol against r²SCAN+rVV10": {"on_each_member's_sign": {"agree": 3, "disagree": 0}, "on_each_pair's_order": {"agree": 3, "disagree": 0}, "mean_difference": 3.67, "mean_absolute_difference_as_percent_of_the_mean_size": 2.5, "mean_absolute_difference_in_changes_between_members_as_percent_of_their_mean_size": 7.9}, "LDA against r²SCAN+rVV10": {"on_each_member's_sign": {"agree": 3, "disagree": 0}, "on_each_pair's_order": {"agree": 3, "disagree": 0}, "mean_difference": 0.633, "mean_absolute_difference_as_percent_of_the_mean_size": 0.9, "mean_absolute_difference_in_changes_between_members_as_percent_of_their_mean_size": 8.2}, "HSE06 against r²SCAN+rVV10": {"on_each_member's_sign": {"agree": 3, "disagree": 0}, "on_each_pair's_order": {"agree": 3, "disagree": 0}, "mean_difference": 31.6, "mean_absolute_difference_as_percent_of_the_mean_size": 21.9, "mean_absolute_difference_in_changes_between_members_as_percent_of_their_mean_size": 5.7}}}, {"quantity": "the barrier on the lowest free path found, in meV per formula unit", "methods_and_checks": ["DFT, from structures that the learned potential PET-MAD proposed. Each semilocal functional has its own relaxations, and any other method is a single point on those of r²SCAN+rVV10. A barrier is its top over the starting state, so it leaves out the larger climb from any lower structure on the way. On a free path the rows of atoms needn't reverse in step, so its barrier depends on the cell's size. The main method is r²SCAN+rVV10. The other methods have only the saddle that is highest in the main one. Barriers have no measured values. The nearest checks against measurements follow, for r²SCAN+rVV10. The steepest slope of a uniform reversal's energy against its polarisation, on the route where it's least, against the coercive fields along c of (111) HfO2 films with Ce, Y or Zr: 7.7 times as large on 5 values (mark 50%). This missed our marks. Films switch by nuclei and moving walls."], "members": [{"member": "Hf0.5Zr0.5O2", "r²SCAN+rVV10": 55.2, "r²SCAN": 59.5, "PBEsol": 54.6, "LDA": 54.4, "HSE06": 65.7}, {"member": "HfO2", "r²SCAN+rVV10": 59.1, "r²SCAN": 63.3, "PBEsol": 57.8, "LDA": 57.7}, {"member": "ZrO2", "note": "Its rows are in step at its top.", "r²SCAN+rVV10": 43.9, "r²SCAN": 42.9, "PBEsol": 42.7, "LDA": 39.1, "HSE06": 42.9}]}, {"quantity": "the polarisation that reverses by the tetragonal structure, in μC/cm²", "methods_and_checks": ["DFT, from structures that the learned potential PET-MAD proposed. Each semilocal functional has its own relaxations, and any other method is a single point on those of r²SCAN+rVV10. The nearest checks against measurements follow, for r²SCAN+rVV10. The polarisation by the tetragonal route, against spontaneous ones inferred from Y-doped HfO2 films: 12% off on 3 values (mark 20%). This met our marks. That polarisation, against √3 times the remanent one of (111) HfO2 films with Ce, Y or Zr: 2.1 times as large on 5 values (mark 20%); the changes are 46% off; 2 of 2 go the right way. This missed our marks. A remanent value counts only the part of a film that is polar and switches."], "members": [{"member": "Hf0.5Zr0.5O2", "r²SCAN+rVV10": 52.5, "r²SCAN": 50.7, "PBEsol": 53.1, "LDA": 55.2}, {"member": "HfO2", "r²SCAN+rVV10": 52.6, "r²SCAN": 50.9, "PBEsol": 53.1, "LDA": 55.4}, {"member": "ZrO2", "r²SCAN+rVV10": 52.3, "r²SCAN": 50.4, "PBEsol": 53.0, "LDA": 54.9}], "agreement": {"margin": 0.3, "all methods": {"on_each_member's_sign": {"agree": 3, "disagree": 0}, "on_each_pair's_order": {"agree": 0, "disagree": 0, "too_close_to_tell": 3}}, "r²SCAN against r²SCAN+rVV10": {"on_each_member's_sign": {"agree": 3, "disagree": 0}, "on_each_pair's_order": {"agree": 0, "disagree": 0, "too_close_to_tell": 3}, "mean_difference": -1.8, "mean_absolute_difference_as_percent_of_the_mean_size": 3.4, "mean_absolute_difference_in_changes_between_members_as_percent_of_their_mean_size": null}, "PBEsol against r²SCAN+rVV10": {"on_each_member's_sign": {"agree": 3, "disagree": 0}, "on_each_pair's_order": {"agree": 0, "disagree": 0, "too_close_to_tell": 3}, "mean_difference": 0.6, "mean_absolute_difference_as_percent_of_the_mean_size": 1.1, "mean_absolute_difference_in_changes_between_members_as_percent_of_their_mean_size": null}, "LDA against r²SCAN+rVV10": {"on_each_member's_sign": {"agree": 3, "disagree": 0}, "on_each_pair's_order": {"agree": 0, "disagree": 0, "too_close_to_tell": 3}, "mean_difference": 2.7, "mean_absolute_difference_as_percent_of_the_mean_size": 5.1, "mean_absolute_difference_in_changes_between_members_as_percent_of_their_mean_size": null}}}, {"quantity": "the polarisation that reverses across the cation planes, in μC/cm²", "methods_and_checks": ["DFT, from structures that the learned potential PET-MAD proposed. Each semilocal functional has its own relaxations, and any other method is a single point on those of r²SCAN+rVV10. The nearest checks against measurements follow, for r²SCAN+rVV10. The polarisation by the tetragonal route, against spontaneous ones inferred from Y-doped HfO2 films: 12% off on 3 values (mark 20%). This met our marks. That polarisation, against √3 times the remanent one of (111) HfO2 films with Ce, Y or Zr: 2.1 times as large on 5 values (mark 20%); the changes are 46% off; 2 of 2 go the right way. This missed our marks. A remanent value counts only the part of a film that is polar and switches."], "members": [{"member": "Hf0.5Zr0.5O2", "r²SCAN+rVV10": 66.4, "r²SCAN": 67.5, "PBEsol": 66.1, "LDA": 65.9}, {"member": "HfO2", "r²SCAN+rVV10": 67.3, "r²SCAN": 68.3, "PBEsol": 66.9, "LDA": 66.6}, {"member": "ZrO2", "r²SCAN+rVV10": 65.6, "r²SCAN": 66.9, "PBEsol": 65.4, "LDA": 65.3}], "agreement": {"margin": 0.3, "all methods": {"on_each_member's_sign": {"agree": 3, "disagree": 0}, "on_each_pair's_order": {"agree": 3, "disagree": 0}}, "r²SCAN against r²SCAN+rVV10": {"on_each_member's_sign": {"agree": 3, "disagree": 0}, "on_each_pair's_order": {"agree": 3, "disagree": 0}, "mean_difference": 1.13, "mean_absolute_difference_as_percent_of_the_mean_size": 1.7, "mean_absolute_difference_in_changes_between_members_as_percent_of_their_mean_size": 17.6}, "PBEsol against r²SCAN+rVV10": {"on_each_member's_sign": {"agree": 3, "disagree": 0}, "on_each_pair's_order": {"agree": 3, "disagree": 0}, "mean_difference": -0.3, "mean_absolute_difference_as_percent_of_the_mean_size": 0.5, "mean_absolute_difference_in_changes_between_members_as_percent_of_their_mean_size": 11.8}, "LDA against r²SCAN+rVV10": {"on_each_member's_sign": {"agree": 3, "disagree": 0}, "on_each_pair's_order": {"agree": 3, "disagree": 0}, "mean_difference": -0.5, "mean_absolute_difference_as_percent_of_the_mean_size": 0.8, "mean_absolute_difference_in_changes_between_members_as_percent_of_their_mean_size": 23.5}}}]}